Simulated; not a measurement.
{"formula": "PdCu", "space_group": "Pm-3m", "property": "pair of antisites", "of": {"defect": "Cu and Pd on each other's sites", "charge": 0}, "method": {"name": "r²SCAN supercell, relaxed in a fixed cell", "program": "dft", "known_error": "It wasn't checked against measurement; in seven tests a larger cell changed it by up to 0.34 eV, and may change it by more where the two atoms aren't neighbours or leave their sites."}, "notes": ["Two nearby atoms of unlike elements, from among Cu and Pd, were exchanged in a supercell of 64 atoms that repeats every 10.3 Å, and all atoms were relaxed in the fixed cell."], "caution": "The crystal's structure or ground state is in some doubt; see the notes after the results.", "structure": {"cell": {"a": 2.98}, "sites": [["Pd", "1a", 0, 0, 0], ["Cu", "1b", 0.5, 0.5, 0.5]], "relaxed_in": "r²SCAN", "starting_structure": "a measured one from the Crystallography Open Database"}, "values": {"energy_to_exchange_two_nearby_atoms_eV": 0.55}, "ground_state": {"method": "r²SCAN", "program": "dft", "energy_above_hull_meV_per_atom": 0, "magnetic_order": "none"}, "notes_on_the_results": {"notes": ["The pair is Cu–Pd (2.58 Å), whose exchange takes 0.55 eV.", "The mean distance to the atoms that were nearest to each site goes from 2.58 to 2.65 Å with Pd on Cu's site and from 2.58 to 2.52 Å with Cu on Pd's site.", "A learned potential (PET-OMat) gave DFT its first guess, and found no other low minimum by pushing the atoms around this pair, leaving aside any in which it goes back.", "The remaining notes are on the crystal's structure and ground state.", "Learned potentials relaxed some other structures of this formula and put them higher, and DFT didn't calculate them, so one may still be lower."]}, "run_times": {"this_property": ["The learned potential PET-OMat, relaxations of a supercell with an antisite pair (64 atoms, 1 defect position): 19 s on 16 vCPUs (Intel Xeon).", "r²SCAN relaxation in a fixed cell, 2 runs (64 atoms, 3×3×3 k-mesh): 4.5 min (4 steps) and 8.1 min (3 steps) on 16 vCPUs (AMD EPYC).", "r²SCAN single point, 3 runs (64 atoms): from 5.3 min (3×3×3 k-mesh, spin-polarised) to 13 min (6×6×6 k-mesh) on 16 vCPUs, summing to 26 min.", "r²SCAN single point, 2 runs (2 atoms): 2 s (864 k-points) and 4 s (6,912 k-points) on 4 vCPUs (AMD EPYC).", "Together these used 10 vCPU-hours.", "Its runs, timed or not, include those on the perfect crystal."]}}